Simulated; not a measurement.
{"formula": "PtAsBr", "space_group": "P4_2/mmc", "property": "orbital make-up of the electronic states", "method": {"name": "r²SCAN+rVV10, with Löwdin's projections of the states", "program": "our DFT code", "known_error": "In our tests on 61 crystals, our DFT code and VASP agreed within 0.05 eV on a centre and 1 point on a share nine times in ten, but another choice of orbitals often changes a share by 10 to 60% of itself, and typically moves a centre by 0.1 eV, or by 0.3 for an early metal's d and 0.7 for a metal's p."}, "notes": ["Our DFT code projects the states on free atoms' orbitals, made orthogonal by Löwdin's method, and our own script averages over energy, so counts and shares are approximate.", "A shell's centre is the mean energy of the middle 80% of its filled states, over all its element's atoms, and its marks are the means around their 10% and 90% points. Its count includes its share of the bonds, so a formally empty shell has one too.", "Energies are from the Fermi level, and states are counted down to −12 eV, or −17 for As 4s, As 4p and Br 4p. A shell may have gaps between its marks, so its centre is a mean and needn't be a level. Weight in a distant band can pull a mark far out, and the centre too.", "Densities of states are of both spins, and are converged to about 5%, except beside narrow peaks and in dips. Those at the Fermi level are averaged over about 0.1 eV, so beside a steep edge they take in its tail.", "The rest of the states lies in shells that aren't named, such as most elements' outer s, or in no orbital, as between the atoms. Most metals' empty p shells aren't projected on, so their neighbours' counts and shares take in part of that weight.", "These states are calculated without spin–orbit coupling, which would split Br 4p and Pt 5d."], "values": {"filled_shells": {"Pt 5d": {"electrons_per_atom": 8.7, "centre_eV": -3.67, "lower_mark_eV": -5.7, "upper_mark_eV": -1.5}, "As 4s": {"electrons_per_atom": 1.7, "centre_eV": -11.14, "lower_mark_eV": -13.3, "upper_mark_eV": -4.4}, "As 4p": {"electrons_per_atom": 3.2, "centre_eV": -3.9, "lower_mark_eV": null, "upper_mark_eV": -0.8}, "Br 4p": {"electrons_per_atom": 5.4, "centre_eV": -2.75, "lower_mark_eV": -5.0, "upper_mark_eV": -0.9}}, "states_at_the_fermi_level_per_eV_per_atom": 0.17, "mean_states_per_eV_per_atom_in_ranges_from_the_fermi_level": {"−1.5 to 0 eV": 0.63, "−0.3 to 0 eV": 0.11, "0 to 0.3 eV": 0.14, "0 to 1.5 eV": 0.16}, "shares_at_the_fermi_level_percent": {"Pt 5d": 41, "As 4p": 28, "Br 4p": 17, "As 4s": 12, "the rest": 3}, "states_at_the_fermi_level_per_eV_per_atom_of_its_element": {"Pt 5d": 0.21, "As 4s": 0.058, "As 4p": 0.14, "Br 4p": 0.083}}, "structure": {"cell": {"a": 7.685, "c": 4.957}, "sites": [["Pt", "4j", 0.2513, 0, 0], ["As", "4l", 0.1957, 0, 0.5], ["Br", "4k", 0.2321, 0.5, 0.5]], "relaxed_in": "r²SCAN+rVV10", "starting_structure": "a calculated one, made by putting other elements into a structure from the Materials Project or the Crystallography Open Database and relaxing it with the learned potential PET-OMat"}, "ground_state": {"method": "r²SCAN+rVV10", "program": "our DFT code", "energy_above_hull_meV_per_atom": 34, "magnetic_order": "none"}, "notes_on_the_results": {"notes": ["Part of As 4p lies far down, among the s bands, which pull its lower mark down to −6.9 eV, so that isn't given as a value.", "Within 1.5 eV of the Fermi level the density of states, per eV and atom and averaged over about 0.1 eV, is highest (1.41) at the lower end of that range. Within 1.5 eV of the Fermi level it is lowest (0.081) at −0.05 eV."]}, "run_times": {"this_property": ["Our DFT code, r²SCAN+rVV10 single point with density of states (12 atoms, 175 k-points, 1,053-point k-mesh for the density of states): 18 s on 16 vCPUs (AMD EPYC)."]}}